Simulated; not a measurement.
{"formula": "Ba6As3O2", "space_group": "I4/mmm", "property": "orbital make-up of the electronic states", "method": {"name": "r²SCAN+rVV10, with Löwdin's projections of the states", "program": "our DFT code", "known_error": "In our tests on 61 crystals, our DFT code and VASP agreed within 0.05 eV on a centre and 1 point on a share nine times in ten, but another choice of orbitals often changes a share by 10 to 60% of itself, and typically moves a centre by 0.1 eV, or by 0.3 for an early metal's d and 0.7 for a metal's p."}, "notes": ["Our DFT code projects the states on free atoms' orbitals, made orthogonal by Löwdin's method, and our own script averages over energy, so counts and shares are approximate.", "A shell's centre is the mean energy of the middle 80% of its filled states, over all its element's atoms, and its marks are the means around their 10% and 90% points. Its count includes its share of the bonds, so a formally empty shell has one too.", "What a shell has below the lowest energy that is counted, as in the 2s bands of N, O and F, is left out, so its count can be short.", "Energies are from the Fermi level, and states are counted down to −12 eV, or −17 for Ba 5p and As 4s. A shell may have gaps between its marks, so its centre is a mean and needn't be a level. Weight in a distant band can pull a mark far out, and the centre too.", "Densities of states are of both spins, and are converged to about 5%, except beside narrow peaks and in dips. Those at the Fermi level are averaged over about 0.1 eV, so beside a steep edge they take in its tail.", "The rest of the states lies in shells that aren't named, such as most elements' outer s, or in no orbital, as between the atoms. Most metals' empty p shells aren't projected on, so their neighbours' counts and shares take in part of that weight.", "The empty d shell of Ba is projected on for the shares, and not for the counts.", "The d shell of Ba is wide enough to take in part of the neighbours' states, so its weight at the Fermi level can be too high.", "These states are calculated without spin–orbit coupling, which would split Ba 5p."], "values": {"filled_shells": {"Ba 5p": {"electrons_per_atom": 5.9, "centre_eV": -12.54, "lower_mark_eV": -13.1, "upper_mark_eV": -11.8}, "As 4s": {"electrons_per_atom": 1.8, "centre_eV": -8.68, "lower_mark_eV": -9.4, "upper_mark_eV": -8.5}, "As 4p": {"electrons_per_atom": 4.7, "centre_eV": -0.58, "lower_mark_eV": -1.2, "upper_mark_eV": -0.1}, "O 2p": {"electrons_per_atom": 5.3, "centre_eV": -2.17, "lower_mark_eV": -2.7, "upper_mark_eV": -1.6}}, "states_at_the_fermi_level_per_eV_per_atom": 0.6, "mean_states_per_eV_per_atom_in_ranges_from_the_fermi_level": {"−1.5 to 0 eV": 1.02, "−0.3 to 0 eV": 1.33, "0 to 0.3 eV": 0.31, "0 to 1.5 eV": 0.061}, "shares_at_the_fermi_level_percent": {"As 4p": 78, "Ba 5d": 15, "O 2p": 2, "the rest": 5}, "states_at_the_fermi_level_per_eV_per_atom_of_its_element": {"Ba 5d": 0.17, "As 4s": 0.003, "As 4p": 1.7, "O 2p": 0.059}}, "structure": {"cell": {"a": 5.171, "c": 26.309}, "sites": [["Ba", "4e", 0, 0, 0.3008], ["Ba", "8g", 0, 0.5, 0.0835], ["As", "2a", 0, 0, 0], ["As", "4e", 0, 0, 0.1718], ["O", "4e", 0, 0, 0.3956]], "relaxed_in": "r²SCAN+rVV10", "starting_structure": "a calculated one from the Alexandria database"}, "ground_state": {"method": "r²SCAN+rVV10", "program": "our DFT code", "energy_above_hull_meV_per_atom": 59, "magnetic_order": "none"}, "notes_on_the_results": {"notes": ["Within 1.5 eV of the Fermi level the density of states, per eV and atom and averaged over about 0.1 eV, is highest (1.44) at −0.40 eV. It stays above half of that from −1.18 to −0.03 eV. Unaveraged, it is under 0.002, as in a gap or a very light band, from about +0.29 to +1.64 eV."]}, "run_times": {"this_property": ["Our DFT code, r²SCAN+rVV10 single point with density of states, 2 runs (11 atoms, 7×7×7 k-mesh, 13×13×13 k-mesh for the density of states): 40 to 52 s each on 16 vCPUs (AMD EPYC).", "Of these, the runs added for the analysis of the shells (methods run: r²SCAN+rVV10) used 14 vCPU-minutes.", "Of these, the runs added for the analysis of the Fermi level (methods run: r²SCAN+rVV10) used 11 vCPU-minutes.", "A calculation may also rest on runs that weren't added for it."]}}